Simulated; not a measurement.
{"material": "Mo(110) on MgO(110) (rock salt structure)", "family": "metal films on oxides and halides", "design": {"metal": "Mo(110)", "substrate": "MgO(110)"}, "interface": "Mo(110) on MgO(110) (rock salt structure)", "metal_structure": "bcc", "model": "A clean film on a clean face, at 0 K. It is strained to a common cell with at least six of its atoms to a layer, and never to a smaller one or a multiple of that, even where the two lattices match, so it usually meets the face at many different sites. The work of adhesion is the work to part them, or twice the metal's surface energy if that is less. The contact angle follows from it by the Young–Dupré equation.", "method": "r²SCAN+rVV10 with PAW at 450 eV, in the DFT code. The learned potential PET-MAD searched for the face's reconstruction and the film's placing, and DFT relaxed the lowest that it found, with the ceramic's lower half held and the film's outer layers rigid. There is no dipole correction. Each material's crystal and surface energy, and an insulator's band edges, were calculated once beforehand, and aren't among this design's timed runs.", "check_against_measurements": {"summary": "The work of adhesion was compared with published wetting, mostly read at second hand (Harding 1970, Ogino 1973, Li 1992, Gladkikh 2015, and others). Nearly all is of liquid drops, whose works were divided by 0.78, the median ratio of the liquids' measured tensions to the calculated surface energies. On 46 pairs, changes were 0.73 J/m² off, against 0.84 for predicting none, but changes of substrate alone were no better than predicting none, and Fe, Co and Ni on silica came out about 1 J/m² too low. So the least change is supported only for a change of metal. A single contact angle, fitted to all pairs, does better, at 0.60. Pairs that reacted in the laboratory were left out, though some are allowed here, such as Ti on MgO. The angle was not scored, and the height and the barrier are unchecked. Three pairs that were found later, on Y₂O₃ and BaTiO₃, were missed by 0.4 to 0.6 J/m², and leave those figures nearly as they are. Only 16 of the listed crystals were compared, so the rest are unchecked, as are films of Sb, Bi and compounds.", "properties": {"work of adhesion": {"bar": "missed, with an error in a change of 0.73 J/m² where at most 0.45 was allowed, and 73% of signs right where 80% were needed", "least_change_taken_as_resolved": "0.8 J/m²"}}, "failed": {"a work of adhesion's change between two substrates": "an error in a change of 0.68 J/m², against a bar of 0.45 and 0.60 for predicting no change"}}, "work_of_adhesion_J_per_m2": 2.07, "work_to_part_J_per_m2": 2.07, "work_to_part_before_sides_relax_J_per_m2": 2.63, "work_to_part_by_PET_MAD_J_per_m2": 1.7, "given_back_as_sides_relax_J_per_m2": {"film": 0.48, "ceramic": 0.09}, "contact_angle_degrees": 113, "metal_surface_energy_J_per_m2": 3.37, "ceramic_surface_energy_mean_of_both_faces_J_per_m2": 2.67, "first_layer_above_highest_ceramic_atom_angstrom": 2.27, "first_layer_to_nearest_ceramic_atom": {"Mo–O": {"least_angstrom": 2.22, "mean_angstrom": 2.72, "film_atoms": 11, "film_atoms_near_the_least": 5, "near_means_within_angstrom": 0.35}, "Mo–Mg": {"least_angstrom": 2.68, "mean_angstrom": 2.84, "film_atoms": 11, "film_atoms_near_the_least": 10, "near_means_within_angstrom": 0.35}}, "in_the_top_angstrom_of_a_cell_of_the_bare_face": "1 O and 1 Mg", "area_angstrom2": 74.7, "film_principal_strains": [-0.0144, -0.0144], "angle_as_laid_between_film_shortest_in_plane_bond_and_face_shortest_repeat_degrees": 25.2, "k_mesh": [5, 2, 1], "electron_barrier_with_HSE06_edges_eV": 2.6, "ceramic_HSE06_gap_on_its_mesh_eV": 6.61, "barrier_range_over_the_middle_atoms_eV": 0.33, "barrier_definition": "The bulk's HSE06 conduction edge, lined up on the electrostatic potential at the slab's middle atoms, less the slab's r²SCAN+rVV10 Fermi level. The range is the span of those atoms' line-ups. That span is between single sites of a thin, relaxed slab, and isn't the mean's error. In 173 test designs the innermost atoms alone moved the mean by at most about 0.25 eV.", "bulk_HSE06_and_r2SCAN_edges_seconds_on_16_CPUs": 3, "structure_relaxed_by_PET_MAD": {"cell_angstrom": [[2.966, 4.195, 0.0], [-11.866, 8.39, 0.0], [0.0, 0.0, 27.437]], "elements": ["O", "O", "O", "O", "O", "O", "Mg", "Mg", "Mg", "Mg", "Mg", "Mg", "O", "O", "O", "O", "O", "O", "Mg", "Mg", "Mg", "Mg", "Mg", "Mg", "O", "O", "O", "O", "O", "O", "Mg", "Mg", "Mg", "Mg", "Mg", "Mg", "O", "O", "O", "O", "O", "O", "Mg", "Mg", "Mg", "Mg", "Mg", "Mg", "O", "O", "O", "O", "O", "O", "Mg", "Mg", "Mg", "Mg", "Mg", "Mg", "O", "O", "O", "O", "O", "O", "Mg", "Mg", "Mg", "Mg", "Mg", "Mg", "Mo", "Mo", "Mo", "Mo", "Mo", "Mo", "Mo", "Mo", "Mo", "Mo", "Mo", "Mo", "Mo", "Mo", "Mo", "Mo", "Mo", "Mo", "Mo", "Mo", "Mo", "Mo", "Mo", "Mo", "Mo", "Mo", "Mo", "Mo", "Mo", "Mo", "Mo", "Mo", "Mo", "Mo", "Mo", "Mo", "Mo", "Mo", "Mo", "Mo", "Mo", "Mo", "Mo", "Mo"], "positions_angstrom": [[-8.902, 10.49, 5.5], [-5.936, 6.295, 5.5], [-8.902, 6.295, 5.5], [-2.969, 6.295, 5.5], [-0.003, 2.1, 5.5], [-2.969, 2.1, 5.5], [-8.902, 8.39, 5.569], [-2.969, 8.39, 5.569], [-5.935, 8.39, 5.569], [-2.969, 4.195, 5.569], [2.964, 4.195, 5.569], [-0.002, 4.195, 5.569], [-7.418, 8.391, 6.916], [-4.452, 4.196, 6.916], [-4.452, 8.391, 6.916], [-1.485, 4.196, 6.916], [-10.384, 8.391, 6.916], [1.481, 4.196, 6.916], [-7.417, 10.488, 6.87], [-4.451, 6.293, 6.87], [-7.417, 6.293, 6.87], [-1.484, 6.293, 6.87], [1.482, 2.097, 6.87], [-1.484, 2.097, 6.87], [-8.899, 10.488, 8.44], [-5.933, 6.293, 8.44], [-8.899, 6.293, 8.44], [-2.966, 6.293, 8.44], [-0.0, 2.098, 8.44], [-2.966, 2.098, 8.44], [-8.899, 8.39, 8.44], [-5.933, 4.195, 8.44], [-5.933, 8.39, 8.44], [-2.966, 4.195, 8.44], [0.0, 0.0, 8.44], [-0.0, 4.195, 8.44], [-7.408, 8.388, 9.919], [-4.456, 4.189, 9.927], [-4.445, 8.397, 9.928], [-1.492, 4.198, 9.917], [-10.377, 8.396, 9.916], [1.478, 4.191, 9.915], [-7.414, 10.49, 9.884], [-4.45, 6.292, 9.883], [-7.417, 6.302, 9.877], [-1.483, 6.284, 9.875], [1.484, 2.098, 9.861], [-1.485, 2.096, 9.882], [-8.868, 10.5, 11.387], [-5.903, 6.311, 11.402], [-5.925, 10.478, 11.406], [-2.999, 6.274, 11.402], [-0.034, 2.092, 11.383], [-0.014, 6.305, 11.402], [-8.905, 8.401, 11.437], [-2.968, 8.39, 11.41], [-5.93, 8.405, 11.461], [-2.974, 4.179, 11.458], [2.965, 4.198, 11.458], [0.001, 4.185, 11.432], [-7.468, 8.358, 12.854], [-4.523, 4.125, 12.918], [-4.382, 8.459, 12.919], [-1.435, 4.225, 12.849], [-10.379, 8.472, 12.86], [1.474, 4.132, 12.86], [-7.374, 10.502, 12.838], [-4.45, 6.295, 12.84], [-7.359, 6.315, 12.784], [-1.542, 6.266, 12.784], [1.48, 2.106, 12.704], [-1.534, 2.076, 12.832], [-7.531, 13.278, 15.073], [-7.884, 10.704, 15.473], [-5.034, 12.228, 14.979], [-9.902, 14.419, 15.462], [-10.246, 11.842, 15.101], [-12.396, 15.586, 15.246], [-12.757, 12.906, 14.964], [-14.827, 16.771, 14.741], [-12.142, 18.289, 15.367], [-17.256, 17.932, 15.24], [-14.548, 19.423, 15.372], [-6.215, 14.061, 17.433], [-6.459, 11.435, 17.467], [-6.731, 8.753, 17.438], [-8.604, 15.256, 17.423], [-8.893, 12.562, 17.488], [-11.052, 16.373, 17.437], [-11.326, 13.692, 17.465], [-13.476, 17.514, 17.463], [-13.737, 14.868, 17.381], [-15.913, 18.645, 17.383], [-16.171, 16.003, 17.464], [-7.546, 13.324, 19.714], [-7.816, 10.654, 19.714], [-5.119, 12.18, 19.714], [-9.973, 14.468, 19.714], [-10.243, 11.799, 19.714], [-12.4, 15.612, 19.714], [-12.67, 12.943, 19.714], [-14.828, 16.757, 19.714], [-12.131, 18.282, 19.714], [-17.255, 17.901, 19.714], [-14.558, 19.426, 19.714], [-6.198, 14.087, 21.937], [-6.467, 11.417, 21.937], [-6.737, 8.748, 21.937], [-8.625, 15.231, 21.937], [-8.894, 12.561, 21.937], [-11.052, 16.375, 21.937], [-11.322, 13.706, 21.937], [-13.479, 17.519, 21.937], [-13.749, 14.85, 21.937], [-15.906, 18.663, 21.937], [-16.176, 15.994, 21.937]]}, "structure_relaxed_by_DFT": {"cell_angstrom": [[2.966, 4.195, 0.0], [-11.866, 8.39, 0.0], [0.0, 0.0, 27.437]], "elements": ["O", "O", "O", "O", "O", "O", "Mg", "Mg", "Mg", "Mg", "Mg", "Mg", "O", "O", "O", "O", "O", "O", "Mg", "Mg", "Mg", "Mg", "Mg", "Mg", "O", "O", "O", "O", "O", "O", "Mg", "Mg", "Mg", "Mg", "Mg", "Mg", "O", "O", "O", "O", "O", "O", "Mg", "Mg", "Mg", "Mg", "Mg", "Mg", "O", "O", "O", "O", "O", "O", "Mg", "Mg", "Mg", "Mg", "Mg", "Mg", "O", "O", "O", "O", "O", "O", "Mg", "Mg", "Mg", "Mg", "Mg", "Mg", "Mo", "Mo", "Mo", "Mo", "Mo", "Mo", "Mo", "Mo", "Mo", "Mo", "Mo", "Mo", "Mo", "Mo", "Mo", "Mo", "Mo", "Mo", "Mo", "Mo", "Mo", "Mo", "Mo", "Mo", "Mo", "Mo", "Mo", "Mo", "Mo", "Mo", "Mo", "Mo", "Mo", "Mo", "Mo", "Mo", "Mo", "Mo", "Mo", "Mo", "Mo", "Mo", "Mo", "Mo"], "positions_angstrom": [[-8.902, 10.49, 5.5], [-5.936, 6.295, 5.5], [-8.902, 6.295, 5.5], [-2.969, 6.295, 5.5], [-0.003, 2.1, 5.5], [-2.969, 2.1, 5.5], [-8.902, 8.39, 5.569], [-2.969, 8.39, 5.569], [-5.935, 8.39, 5.569], [-2.969, 4.195, 5.569], [2.964, 4.195, 5.569], [-0.002, 4.195, 5.569], [-7.418, 8.391, 6.916], [-4.452, 4.196, 6.916], [-4.452, 8.391, 6.916], [-1.485, 4.196, 6.916], [-10.384, 8.391, 6.916], [1.481, 4.196, 6.916], [-7.417, 10.488, 6.87], [-4.451, 6.293, 6.87], [-7.417, 6.293, 6.87], [-1.484, 6.293, 6.87], [1.482, 2.097, 6.87], [-1.484, 2.097, 6.87], [-8.899, 10.488, 8.44], [-5.933, 6.293, 8.44], [-8.899, 6.293, 8.44], [-2.966, 6.293, 8.44], [0.0, 2.098, 8.44], [-2.966, 2.098, 8.44], [-8.899, 8.39, 8.44], [-5.933, 4.195, 8.44], [-5.933, 8.39, 8.44], [-2.966, 4.195, 8.44], [0.0, 0.0, 8.44], [0.0, 4.195, 8.44], [-7.411, 8.387, 9.911], [-4.456, 4.189, 9.92], [-4.444, 8.396, 9.921], [-1.49, 4.198, 9.91], [-10.379, 8.394, 9.909], [1.479, 4.192, 9.908], [-7.415, 10.487, 9.881], [-4.45, 6.292, 9.885], [-7.417, 6.301, 9.879], [-1.484, 6.284, 9.879], [1.483, 2.098, 9.863], [-1.485, 2.098, 9.88], [-8.87, 10.495, 11.371], [-5.903, 6.311, 11.394], [-5.928, 10.477, 11.388], [-2.997, 6.272, 11.394], [-0.031, 2.091, 11.37], [-0.007, 6.301, 11.386], [-8.908, 8.397, 11.424], [-2.967, 8.389, 11.406], [-5.927, 8.402, 11.455], [-2.975, 4.181, 11.452], [2.966, 4.196, 11.45], [0.008, 4.189, 11.422], [-7.472, 8.346, 12.838], [-4.517, 4.109, 12.899], [-4.382, 8.472, 12.907], [-1.429, 4.234, 12.837], [-10.38, 8.472, 12.853], [1.48, 4.12, 12.853], [-7.38, 10.495, 12.797], [-4.449, 6.29, 12.828], [-7.374, 6.312, 12.771], [-1.526, 6.269, 12.772], [1.481, 2.101, 12.687], [-1.524, 2.089, 12.795], [-7.548, 13.275, 15.072], [-7.85, 10.694, 15.426], [-5.033, 12.244, 14.982], [-9.931, 14.44, 15.42], [-10.228, 11.854, 15.09], [-12.394, 15.618, 15.245], [-12.748, 12.894, 14.973], [-14.822, 16.77, 14.762], [-12.127, 18.306, 15.346], [-17.252, 17.91, 15.24], [-14.554, 19.419, 15.349], [-6.218, 14.077, 17.419], [-6.453, 11.433, 17.452], [-6.738, 8.745, 17.426], [-8.597, 15.252, 17.413], [-8.891, 12.568, 17.459], [-11.042, 16.391, 17.424], [-11.327, 13.704, 17.452], [-13.479, 17.518, 17.45], [-13.732, 14.876, 17.379], [-15.914, 18.65, 17.38], [-16.167, 16.009, 17.451], [-7.543, 13.331, 19.676], [-7.812, 10.661, 19.676], [-5.116, 12.186, 19.676], [-9.97, 14.475, 19.676], [-10.239, 11.805, 19.676], [-12.397, 15.619, 19.676], [-12.666, 12.949, 19.676], [-14.824, 16.763, 19.676], [-12.127, 18.289, 19.676], [-17.251, 17.907, 19.676], [-14.554, 19.433, 19.676], [-6.194, 14.093, 21.899], [-6.464, 11.424, 21.899], [-6.734, 8.754, 21.899], [-8.621, 15.238, 21.899], [-8.891, 12.568, 21.899], [-11.048, 16.382, 21.899], [-11.318, 13.712, 21.899], [-13.476, 17.526, 21.899], [-13.745, 14.856, 21.899], [-15.903, 18.67, 21.899], [-16.172, 16.0, 21.899]]}, "run_times": ["search of a film's placings with PET-MAD (116 atoms): 98 s on 16 vCPUs (AMD EPYC).", "r²SCAN+rVV10 relaxation of a slab, 5 runs (44 to 116 atoms): 84 to 275 s each on 16 vCPUs (AMD EPYC).", "r²SCAN+rVV10 levels of a slab (116 atoms): 79 s on 16 vCPUs (AMD EPYC)."]}